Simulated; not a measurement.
{"formula": "SrCa3Zn8", "space_group": "P3m1", "property": "Bader charges", "method": {"name": "r²SCAN, with Bader's analysis of the density", "program": "our DFT code", "known_error": "In our tests on over 100 crystals, our DFT code's and VASP's mean charges of an element differed by 0.01 e in the median, and by about 0.3 e at most, in perchlorates, where our DFT code's match a calculation with all the electrons."}, "notes": ["Sites are numbered by element in the order of the structure's list, and are given only where an element's atoms differ by 0.05 e or more.", "A Bader charge is not an oxidation state: in a salt it's usually smaller, and in an alloy it also counts how the atoms share the space.", "Our own script averages the atoms' charges, and gives any maximum of the density on a bond between two like atoms of a non-metal or metalloid to those atoms.", "Electrons between the atoms, as in an electride, count as an atom's unless the density has a maximum there."], "values": {"mean_charges_e": {"Sr": 1.21, "Ca": 1.29, "Zn": -0.64}, "charges_of_unlike_sites_e": {"Zn1": -0.67, "Zn2": -0.71, "Zn3": -0.61, "Zn4": -0.62}, "mean_basin_volumes_Å3": {"Sr": 19.1, "Ca": 14.8, "Zn": 22.3}}, "structure": {"cell": {"a": 5.614, "c": 8.852}, "sites": [["Sr", "1a", 0, 0, 0], ["Ca", "1a", 0, 0, 0.3909], ["Ca", "1b", "1/3", "2/3", 0.4993], ["Ca", "1b", "1/3", "2/3", 0.8831], ["Zn", "1c", "2/3", "1/3", 0.4403], ["Zn", "1c", "2/3", "1/3", 0.9434], ["Zn", "3d", 0.5026, 0.4974, 0.1961], ["Zn", "3d", 0.828, 0.172, 0.6891]], "relaxed_in": "r²SCAN", "starting_structure": "a calculated one from the Alexandria database"}, "ground_state": {"method": "r²SCAN", "program": "our DFT code", "energy_above_hull_meV_per_atom": 37, "magnetic_order": "none"}, "run_times": {"this_property": ["Our DFT code, r²SCAN single point with Bader charges (12 atoms, 450 k-points): 54 s on 4 vCPUs (AMD EPYC)."]}}